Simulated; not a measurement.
{"formula": "GaGeCl", "space_group": "Cmcm", "property": "spin–orbit splittings at the band edges", "method": {"name": "r²SCAN with spin–orbit coupling", "program": "dft", "known_error": "In our tests on 11 semiconductors with no atom heavier than tellurium, r²SCAN's split-off energies were typically 5% under the measured ones (in Carrier and Wei, arXiv:cond-mat/0403409), while its gaps are usually too narrow, and its spin splittings have had only one test against measurement (Sakano et al., arXiv:1205.3005)."}, "notes": ["The bands, and so the gap, were made self-consistent with spin–orbit coupling, with no atom moved.", "The crystal has an inversion, which with time reversal keeps every level twofold, so no band's spins are split.", "Coordinates of k are in the reciprocal axes of the conventional cell."], "caution": "The crystal's structure or ground state is in some doubt; see the notes after the results.", "values": {"r²SCAN_gap_without_the_coupling_eV": 0.65, "r²SCAN_gap_with_the_coupling_eV": 0.65, "valence_top_at": "zone-boundary point k = (0, 1, 0)", "conduction_bottom_at": "zone-boundary point k = (0, 1, 0)", "valence_spin_splitting_meV": 0, "valence_spin_splitting_coefficient_α_eV_Å": 0, "conduction_spin_splitting_meV": 0, "conduction_spin_splitting_coefficient_α_eV_Å": 0}, "structure": {"cell": {"a": 4.261, "b": 17.844, "c": 3.805}, "sites": [["Ga", "4c", 0, 0.107, 0.25], ["Ge", "4c", 0, 0.542, 0.25], ["Cl", "4c", 0, 0.8106, 0.25]], "relaxed_in": "r²SCAN+rVV10", "starting_structure": "a guess, made by putting other elements into another crystal's structure, and relaxing or resizing it with learned potentials"}, "ground_state": {"method": "r²SCAN+rVV10", "program": "dft", "energy_above_hull_meV_per_atom": 16, "magnetic_order": "none"}, "notes_on_the_results": {"notes": ["Without the coupling, neither edge is a threefold level that lies clear of the other bands, so no split-off energy is given.", "The remaining notes are on the crystal's structure and ground state.", "At its size, the gap in r²SCAN+rVV10 is typically 20 to 40% too narrow, by our tests, and can be under half the real one."]}, "run_times": {"this_property": ["r²SCAN single point, 2 runs (6 atoms): 7 s (64 k-points) and 13 s (270 k-points) on 4 vCPUs (Intel Xeon).", "r²SCAN single point with band energies, 2 runs (6 atoms, 168 k-points): 8 s (bands at 4 k-points) and 22 s (bands at 153 k-points) on 4 vCPUs (Intel Xeon).", "r²SCAN+SOC single point with band energies (6 atoms, 100 k-points, with a search for the band edges over many further k-points): 12 s on 16 vCPUs (Intel Xeon).", "Together these used 6.5 vCPU-minutes."]}}